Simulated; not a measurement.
{"series": "The ions of RhCl(CO)ₙ, in the gas", "what_changes": "the number of CO ligands, n", "about": "These values are gathered from the members' own records, and the series may have further members that aren't given here. A pair of members is compared in the methods that have both. The methods disagree on it if two put it in opposite orders, each by more than any stated margin, and it's otherwise too close to tell if one is within that margin. Signs are counted likewise. A percentage is null where the mean size is within the margin. Agreement between methods doesn't show that they're right.", "quantities": [{"quantity": "the vertical ionisation energy, in eV", "methods_and_checks": ["Single points in PySCF, in a triple-zeta basis with diffuse functions (quadruple zeta for CCSD(T)), on ωB97X-D3(BJ) structures, with a shared spin–orbit shift and, unless the value is vertical, zero-point energy. A member may never have been made. The check that follows covers only the members that are marked as within it. On 24 measured vertical ionisation energies of transition metals' compounds (d⁰ and d¹⁰ halides and oxides, metallocenes and two carbonyls), ωB97M-V is off by a mean of 0.22 eV (2.3%), which passes the limit of 5% that was set beforehand, as do its trends."], "members": [{"member": "RhCl", "ωB97M-V": 9.14, "PBE0-D3(BJ)": 9.0, "r²SCAN-D4": 8.88, "B2GP-PLYP-D3(BJ)": 9.08, "CCSD(T)": 9.07}, {"member": "RhCl(CO)", "note": "The singlet of RhCl(CO) lies too close to its triplet to be sure of its spin.", "ωB97M-V": 9.68, "PBE0-D3(BJ)": 9.62, "r²SCAN-D4": 9.61, "B2GP-PLYP-D3(BJ)": 9.72, "CCSD(T)": 9.72}, {"member": "RhCl(CO)2", "ωB97M-V": 9.5, "PBE0-D3(BJ)": 9.49, "r²SCAN-D4": 9.48, "B2GP-PLYP-D3(BJ)": 9.74, "CCSD(T)": 9.64}, {"member": "RhCl(CO)3", "ωB97M-V": 9.21, "PBE0-D3(BJ)": 9.24, "r²SCAN-D4": 9.29, "B2GP-PLYP-D3(BJ)": 9.46, "CCSD(T)": 9.33}], "agreement": {"margin": 0.05, "all methods": {"on_each_member's_sign": {"agree": 4, "disagree": 0}, "on_each_pair's_order": {"agree": 5, "disagree": 0, "too_close_to_tell": 1}}, "PBE0-D3(BJ) against ωB97M-V": {"on_each_member's_sign": {"agree": 4, "disagree": 0}, "on_each_pair's_order": {"agree": 6, "disagree": 0}, "mean_difference": -0.045, "mean_absolute_difference_as_percent_of_the_mean_size": 0.6, "mean_absolute_difference_in_changes_between_members_as_percent_of_their_mean_size": 29.3}, "r²SCAN-D4 against ωB97M-V": {"on_each_member's_sign": {"agree": 4, "disagree": 0}, "on_each_pair's_order": {"agree": 6, "disagree": 0}, "mean_difference": -0.0675, "mean_absolute_difference_as_percent_of_the_mean_size": 1.1, "mean_absolute_difference_in_changes_between_members_as_percent_of_their_mean_size": 56.0}, "B2GP-PLYP-D3(BJ) against ωB97M-V": {"on_each_member's_sign": {"agree": 4, "disagree": 0}, "on_each_pair's_order": {"agree": 5, "disagree": 0, "too_close_to_tell": 1}, "mean_difference": 0.118, "mean_absolute_difference_as_percent_of_the_mean_size": 1.6, "mean_absolute_difference_in_changes_between_members_as_percent_of_their_mean_size": 59.2}, "CCSD(T) against ωB97M-V": {"on_each_member's_sign": {"agree": 4, "disagree": 0}, "on_each_pair's_order": {"agree": 6, "disagree": 0}, "mean_difference": 0.0575, "mean_absolute_difference_as_percent_of_the_mean_size": 1.0, "mean_absolute_difference_in_changes_between_members_as_percent_of_their_mean_size": 37.2}}}, {"quantity": "the adiabatic ionisation energy, in eV", "methods_and_checks": ["Single points in PySCF, in a triple-zeta basis with diffuse functions (quadruple zeta for CCSD(T)), on ωB97X-D3(BJ) structures, with a shared spin–orbit shift and, unless the value is vertical, zero-point energy. A member may never have been made. Each ion has the lowest form that any start reached. Other isomers weren't searched for, and may lie lower. The check that follows covers only the members that are marked as within it. On 23 measured adiabatic ionisation energies of transition metals' compounds (small oxides, carbonyls, Cp compounds and three monofluorides), ωB97M-V is off by a mean of 0.22 eV (2.9%), which passes the limit of 5% that was set beforehand, as do its trends."], "members": [{"member": "RhCl", "ωB97M-V": 9.02, "PBE0-D3(BJ)": 8.91, "r²SCAN-D4": 8.78, "B2GP-PLYP-D3(BJ)": 9.05, "CCSD(T)": 8.95}, {"member": "RhCl(CO)", "note": "The singlet of RhCl(CO) lies too close to its triplet to be sure of its spin. In r²SCAN-D4, RhCl(CO)⁺ slid away from the electronic state that it started in.", "ωB97M-V": 9.11, "PBE0-D3(BJ)": 9.19, "r²SCAN-D4": 9.09, "B2GP-PLYP-D3(BJ)": 9.22, "CCSD(T)": 9.16}, {"member": "RhCl(CO)2", "ωB97M-V": 9.17, "PBE0-D3(BJ)": 9.31, "r²SCAN-D4": 9.44, "B2GP-PLYP-D3(BJ)": 9.57, "CCSD(T)": 9.42}, {"member": "RhCl(CO)3", "ωB97M-V": 8.93, "PBE0-D3(BJ)": 9.08, "r²SCAN-D4": 9.23, "B2GP-PLYP-D3(BJ)": 9.33, "CCSD(T)": 9.16}], "agreement": {"margin": 0.05, "all methods": {"on_each_member's_sign": {"agree": 4, "disagree": 0}, "on_each_pair's_order": {"agree": 4, "disagree": 2}}, "PBE0-D3(BJ) against ωB97M-V": {"on_each_member's_sign": {"agree": 4, "disagree": 0}, "on_each_pair's_order": {"agree": 5, "disagree": 1}, "mean_difference": 0.065, "mean_absolute_difference_as_percent_of_the_mean_size": 1.3, "mean_absolute_difference_in_changes_between_members_as_percent_of_their_mean_size": 103.7}, "r²SCAN-D4 against ωB97M-V": {"on_each_member's_sign": {"agree": 4, "disagree": 0}, "on_each_pair's_order": {"agree": 4, "disagree": 2}, "mean_difference": 0.0775, "mean_absolute_difference_as_percent_of_the_mean_size": 2.3, "mean_absolute_difference_in_changes_between_members_as_percent_of_their_mean_size": 235.8}, "B2GP-PLYP-D3(BJ) against ωB97M-V": {"on_each_member's_sign": {"agree": 4, "disagree": 0}, "on_each_pair's_order": {"agree": 4, "disagree": 2}, "mean_difference": 0.235, "mean_absolute_difference_as_percent_of_the_mean_size": 2.6, "mean_absolute_difference_in_changes_between_members_as_percent_of_their_mean_size": 172.8}, "CCSD(T) against ωB97M-V": {"on_each_member's_sign": {"agree": 4, "disagree": 0}, "on_each_pair's_order": {"agree": 4, "disagree": 1, "too_close_to_tell": 1}, "mean_difference": 0.115, "mean_absolute_difference_as_percent_of_the_mean_size": 1.7, "mean_absolute_difference_in_changes_between_members_as_percent_of_their_mean_size": 140.7}}}, {"quantity": "the adiabatic electron affinity, in eV", "methods_and_checks": ["Single points in PySCF, in a triple-zeta basis with diffuse functions (quadruple zeta for CCSD(T)), on ωB97X-D3(BJ) structures, with a shared spin–orbit shift and, unless the value is vertical, zero-point energy. A member may never have been made. Each ion has the lowest form that any start reached. Other isomers weren't searched for, and may lie lower. The check that follows covers only the members that are marked as within it. On 36 measured adiabatic electron affinities of transition metals' compounds (mostly oxides and carbonyls, with only two halides), ωB97M-V is off by a mean of 0.20 eV (9.8%), which passes the limit of 12% that was set beforehand, as do its trends."], "members": [{"member": "RhCl", "note": "In ωB97M-V, RhCl⁻ is a mixture of spins (⟨S²⟩ is 1.00, against 0.75 for a pure doublet), and no energy is corrected for that.", "ωB97M-V": 1.52, "PBE0-D3(BJ)": 1.5, "r²SCAN-D4": 1.64, "B2GP-PLYP-D3(BJ)": 1.41, "CCSD(T)": 1.58}, {"member": "RhCl(CO)", "note": "The singlet of RhCl(CO) lies too close to its triplet to be sure of its spin.", "ωB97M-V": 2.71, "PBE0-D3(BJ)": 2.68, "r²SCAN-D4": 2.78, "B2GP-PLYP-D3(BJ)": 3.07, "CCSD(T)": 2.93}, {"member": "RhCl(CO)2", "ωB97M-V": 2.17, "PBE0-D3(BJ)": 2.25, "r²SCAN-D4": 2.37, "B2GP-PLYP-D3(BJ)": 2.46, "CCSD(T)": 2.3}, {"member": "RhCl(CO)3", "ωB97M-V": 1.45, "PBE0-D3(BJ)": 1.64, "r²SCAN-D4": 1.85, "B2GP-PLYP-D3(BJ)": 1.72, "CCSD(T)": 1.51}], "agreement": {"margin": 0.05, "all methods": {"on_each_member's_sign": {"agree": 4, "disagree": 0}, "on_each_pair's_order": {"agree": 5, "disagree": 1}}, "PBE0-D3(BJ) against ωB97M-V": {"on_each_member's_sign": {"agree": 4, "disagree": 0}, "on_each_pair's_order": {"agree": 5, "disagree": 1}, "mean_difference": 0.055, "mean_absolute_difference_as_percent_of_the_mean_size": 4.1, "mean_absolute_difference_in_changes_between_members_as_percent_of_their_mean_size": 17.2}, "r²SCAN-D4 against ωB97M-V": {"on_each_member's_sign": {"agree": 4, "disagree": 0}, "on_each_pair's_order": {"agree": 5, "disagree": 1}, "mean_difference": 0.198, "mean_absolute_difference_as_percent_of_the_mean_size": 10.1, "mean_absolute_difference_in_changes_between_members_as_percent_of_their_mean_size": 24.2}, "B2GP-PLYP-D3(BJ) against ωB97M-V": {"on_each_member's_sign": {"agree": 4, "disagree": 0}, "on_each_pair's_order": {"agree": 5, "disagree": 1}, "mean_difference": 0.202, "mean_absolute_difference_as_percent_of_the_mean_size": 13.1, "mean_absolute_difference_in_changes_between_members_as_percent_of_their_mean_size": 32.3}, "CCSD(T) against ωB97M-V": {"on_each_member's_sign": {"agree": 4, "disagree": 0}, "on_each_pair's_order": {"agree": 6, "disagree": 0}, "mean_difference": 0.118, "mean_absolute_difference_as_percent_of_the_mean_size": 6.0, "mean_absolute_difference_in_changes_between_members_as_percent_of_their_mean_size": 12.4}}}, {"quantity": "the peak of the total cross section for ionisation by electrons, in Å²", "methods_and_checks": ["The binary-encounter-Bethe (BEB) model, on PySCF's Hartree–Fock orbitals with its threshold moved to DFT's ionisation energy, or on G₀W₀'s levels from ωB97X-D3(BJ). Both have core potentials beyond Ne. On 1 measured peak cross section of a transition metal's compound, BEB on Hartree–Fock's levels is off by 0.30 Å² (2.0%), but that is too few to judge."], "members": [{"member": "RhCl", "BEB on Hartree–Fock's levels": 9.35, "BEB on G₀W₀'s levels": 10.6}, {"member": "RhCl(CO)", "note": "The singlet of RhCl(CO) lies too close to its triplet to be sure of its spin.", "BEB on Hartree–Fock's levels": 10.8, "BEB on G₀W₀'s levels": 12.4}, {"member": "RhCl(CO)2", "BEB on Hartree–Fock's levels": 13.0, "BEB on G₀W₀'s levels": 15.1}, {"member": "RhCl(CO)3", "BEB on Hartree–Fock's levels": 15.5, "BEB on G₀W₀'s levels": 18.2}], "agreement": {"BEB on G₀W₀'s levels against BEB on Hartree–Fock's levels": {"on_each_member's_sign": {"agree": 4, "disagree": 0}, "on_each_pair's_order": {"agree": 6, "disagree": 0}, "mean_difference": 1.91, "mean_absolute_difference_as_percent_of_the_mean_size": 15.7, "mean_absolute_difference_in_changes_between_members_as_percent_of_their_mean_size": 23.5}}}, {"quantity": "the mean static electronic polarisability, in Å³", "methods_and_checks": ["ωB97M-V without its VV10 term, in PySCF, with all electrons in x2c-TZVPPall and diffuse functions. The polarisability is the electronic part alone, from the dipole in small static fields. The check that follows covers only the members that are marked as within it. On 16 measured polarisabilities (of hydrides, halides, three metallocenes and OsO4), ωB97M-V is off by a mean of 0.31 Å³ (3.6%), which passes the limit of 6% that was set beforehand, as do its trends."], "members": [{"member": "RhCl", "ωB97M-V": 7.9}, {"member": "RhCl(CO)", "note": "The singlet of RhCl(CO) lies too close to its triplet to be sure of its spin.", "ωB97M-V": 9.64}, {"member": "RhCl(CO)2", "ωB97M-V": 11.7}, {"member": "RhCl(CO)3", "ωB97M-V": 13.8}]}]}